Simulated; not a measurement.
{"property": "migration barrier of a dopant or an impurity", "host": "TiSi2", "host_structure": "C54", "guest": "Ru", "defect": "Ru on a site of Ti, paired with a vacancy of Ti", "definition": "The highest point of the lowest path that was found on which the guest can travel without end in at least one direction, counted from the defect's lowest form (a form is a relaxed local minimum). As for diffusion in equilibrium, the path needn't pass through that form, though a guest that starts there has to get out of it first. Only paths on which the vacancy stays within 4.9 Å of the guest's site count, so the path has any way that the vacancy needs round the guest as well as their exchange. At most one host atom may be on a site of another element, and it has to stay near the guest. It leaves out the energy to form the vacancy.", "method": "Plane-wave PAW DFT in our DFT code, on the host's r²SCAN lattice, with the supercell fixed and all atoms free. Forms were relaxed from many starts and joined by climbing-image elastic bands, in r²SCAN at 420 eV, in 96 sites with 2×2×2 k-points. In all it took 19 relaxations and 47 bands in r²SCAN. r²SCAN's barrier is from single points on the deciding structures, at 520 eV with 4×4×4 k-points. It has no spin polarisation. There is no zero-point, thermal, spin–orbit or added dispersion term.", "known_errors": "r²SCAN missed 10 measured activation energies of solutes in Cu and Al by 0.23 eV on average (at worst 0.56 too low). No other host was checked. The search can miss a lower form or path. A second one, with other random starts and twice the effort, moved 3 of 97 barriers by over 0.1 eV. VASP, on the same structures, came within 0.02 eV of 18 r²SCAN barriers of closed-shell defects in hosts with a gap, on average, and 0.11 at worst.", "migration_barrier_eV": {"r2SCAN": 4.27}, "r2SCAN_barrier_is_for_travel": "along [0 1 1]", "highest_hop_in_which_the_guest_moves": {"top_over_the_lowest_form_eV": {"r2SCAN": 4.11}, "top_over_its_own_lower_end_in_r2SCAN_as_relaxed_eV": 4.08}, "directions": {"about": "These are r²SCAN's as relaxed, and those by extent count from form A. Directions and planes are in the conventional cell, and stand for their equivalents, which together may span more dimensions than one path does. All but the lowest had a lighter search, and so are upper bounds.", "r2SCAN_barriers_by_extent_of_travel_eV": {"along [0 1 1]": 4.21, "in all three dimensions": 4.49}}, "path": {"about": "Structures and energies here are r²SCAN's as relaxed, before the final single points, and energies count from form A. A letter stands for all of a form's copies by symmetry, and a hop may be taken either way. Up to five of the lowest forms are listed, with those on the path. Other atoms than those named may lie well off their sites.", "forms": {"A": {"r2SCAN_energy_eV": 0.0, "is": "Ru on a site of Ti, with a site of Ti empty 3.2 Å from its own. Nearest to the guest are 10 Si at 2.50 to 2.79 Å."}, "B": {"r2SCAN_energy_eV": 0.27, "is": "Ru on a site of Ti, with a site of Ti empty 4.9 Å from its own. Nearest to the guest are 10 Si at 2.52 to 2.80 Å."}, "C": {"r2SCAN_energy_eV": 0.29, "is": "Ru on a site of Ti, with a site of Ti empty 4.8 Å from its own. Nearest to the guest are 4 Si at 2.51 to 2.54 Å and 6 Si at 2.75 to 2.82 Å."}, "D": {"r2SCAN_energy_eV": 0.36, "is": "Ru on a site of Ti, with a site of Ti empty 4.8 Å from its own. Nearest to the guest are 4 Si at 2.52 to 2.54 Å and 6 Si at 2.76 to 2.81 Å."}, "E": {"r2SCAN_energy_eV": 0.57, "is": "Ru on a site of Ti, with a site of Ti empty 4.7 Å from its own. Nearest to the guest are 9 Si at 2.50 to 2.80 Å and 1 Si at 3.05 Å."}}, "hops": [{"hop": 1, "between": ["A", "B"], "largest_moves": "Ti by 3.3 Å", "r2SCAN_energies_along_it_eV": [0.0, 0.46, 1.81, 3.43, 4.16, 3.84, 2.45, 1.26, 0.6, 0.27]}, {"hop": 2, "between": ["E", "B"], "largest_moves": "Ti by 3.3 Å", "r2SCAN_energies_along_it_eV": [0.57, 1.02, 2.34, 3.32, 4.16, 3.82, 2.82, 1.27, 0.51, 0.27]}, {"hop": 3, "between": ["E", "C"], "largest_moves": "Ti by 3.3 Å", "r2SCAN_energies_along_it_eV": [0.57, 0.78, 1.47, 3.11, 3.84, 4.21, 3.62, 2.03, 0.61, 0.29], "is_the_highest": true}, {"hop": 4, "between": ["A", "C"], "largest_moves": "Ti by 3.2 Å", "r2SCAN_energies_along_it_eV": [0.0, 0.67, 2.3, 3.55, 3.95, 3.78, 3.28, 2.17, 0.64, 0.29]}, {"hop": 5, "between": ["A", "A"], "largest_moves": "Ru by 3.2 Å", "r2SCAN_energies_along_it_eV": [0.0, 0.44, 2.35, 3.67, 4.08, 4.01, 3.86, 3.14, 0.86, 0.0]}], "a_sequence_of_hops_that_repeats": [1, 2, 3, 4, 5], "at_the_highest_saddle": "Nearest to the guest are 10 Si at 2.51 to 2.88 Å."}, "r2SCAN_as_relaxed_by_sites_in_the_supercell_eV": {"96": 4.21}, "structures": {"about": "The cells are the host's r²SCAN ones. The atoms are those within 4.5 Å of the guest, in Å from it, as r²SCAN relaxed them. The saddle needn't lie beside the lowest form.", "space_group": "Fddd (70)", "conventional_cell_ang": [[4.78, 0.0, 0.0], [0.0, 8.231, 0.0], [0.0, 0.0, 8.519]], "supercell_ang": [[0.0, 8.231, -8.519], [0.0, -8.231, -8.519], [-9.56, 8.231, 0.0]], "lowest_form": ["Ru 0.00 0.00 0.00", "Si 1.17 -0.73 -2.08", "Si 1.18 0.74 2.10", "Si -1.22 -0.76 2.08", "Si -1.20 0.76 -2.10", "Si -0.10 -2.67 -0.09", "Si 2.40 -1.36 0.03", "Si -2.41 1.35 0.02", "Si 2.40 1.37 -0.03", "Si -2.35 -1.46 -0.10", "Si -0.01 2.79 0.00", "Ti 1.17 -2.08 2.12", "Ti 1.18 2.07 -2.14", "Ti -1.20 2.08 2.14", "Si -1.19 -3.37 2.12", "Si -1.20 3.36 -2.14", "Si 1.19 3.38 2.12", "Si 1.15 -3.38 -2.16", "Si 3.55 0.70 -2.14", "Si 3.57 -0.71 2.13", "Si -3.58 0.71 2.13", "Si -3.58 -0.72 -2.15", "Si -0.12 -1.42 -4.16", "Si -0.01 1.32 -4.25", "Si -0.02 1.32 4.25", "Si -0.01 -1.34 4.25"], "highest_saddle": ["Ru 0.00 0.00 0.00", "Si 1.17 -0.72 -2.10", "Si 1.17 0.78 2.10", "Si -1.24 -0.74 2.09", "Si -2.35 1.01 0.14", "Si -1.23 0.95 -2.07", "Si -0.06 2.70 -0.02", "Si 2.40 -1.33 0.03", "Si -0.03 -2.75 -0.02", "Si 2.40 1.38 -0.01", "Si -2.50 -1.44 -0.04", "Ti 1.16 -2.05 2.13", "Ti -1.23 -2.00 -2.14", "Ti -1.25 2.08 2.11", "Ti 1.22 2.10 -2.14", "Si 1.15 -3.33 -2.16", "Si -1.23 -3.36 2.09", "Si 1.15 3.41 2.12", "Si 3.56 -0.68 2.14", "Si 3.56 0.76 -2.12", "Si -0.94 3.53 -2.23", "Si -3.64 -0.70 -2.16", "Si -3.65 0.77 2.20", "Ti -2.95 3.04 -1.05", "Si -0.01 -1.27 4.24", "Si -0.04 -1.28 -4.27", "Si -0.03 1.39 -4.24", "Si -0.04 1.38 4.26"]}, "warnings_in_any_run_including_those_set_aside": {"cutoff_below_recommended": "The cutoff of 420 eV is below the recommended 500 eV.", "neb_electronic_states": "The barrier may be based on energies from two different electronic states.", "neb_end_point": "The last end point is at least 0.018 eV higher than another geometry on the same side of the energy maximum, so the barrier from this end point is underestimated."}, "run_times": ["a stretch of the search, which is many r²SCAN relaxations and elastic bands, in our DFT code, 4 runs (95 atoms): 2,040 to 6,502 s each on 16 vCPUs (AMD EPYC).", "r²SCAN single point, at the higher cutoff and on the finer mesh, in our DFT code, 8 runs (95 atoms): 142 to 201 s each on 16 vCPUs (AMD EPYC)."]}